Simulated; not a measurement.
{"formula": "NiPdCu4", "space_group": "P4/mmm", "property": "orbital make-up of the electronic states", "method": {"name": "r²SCAN, with Löwdin's projections of the states", "program": "our DFT code", "known_error": "In our tests on 61 crystals, our DFT code and VASP agreed within 0.05 eV on a centre and 1 point on a share nine times in ten, but another choice of orbitals often changes a share by 10 to 60% of itself, and typically moves a centre by 0.1 eV, or by 0.3 for an early metal's d and 0.7 for a metal's p."}, "notes": ["Our DFT code projects the states on free atoms' orbitals, made orthogonal by Löwdin's method, and our own script averages over energy, so counts and shares are approximate.", "A shell's centre is the mean energy of the middle 80% of its filled states, over all its element's atoms, and its marks are the means around their 10% and 90% points. Its count includes its share of the bonds, so a formally empty shell has one too.", "Energies are from the Fermi level, and states are counted down to −12 eV. A shell may have gaps between its marks, so its centre is a mean and needn't be a level. Weight in a distant band can pull a mark far out, and the centre too.", "Densities of states are of both spins, and are converged to about 5%, except beside narrow peaks and in dips. Those at the Fermi level are averaged over about 0.1 eV, so beside a steep edge they take in its tail.", "The rest of the states lies in shells that aren't named, such as most elements' outer s, or in no orbital, as between the atoms. Most metals' empty p shells aren't projected on, so their neighbours' counts and shares take in part of that weight."], "structure": {"cell": {"a": 2.843, "c": 8.797}, "sites": [["Ni", "1a", 0, 0, 0], ["Pd", "1d", 0.5, 0.5, 0.5], ["Cu", "2g", 0, 0, 0.3137], ["Cu", "2h", 0.5, 0.5, 0.1551]], "relaxed_in": "r²SCAN", "starting_structure": "a calculated one from the Alexandria database"}, "values": {"filled_shells": {"Ni 3d": {"electrons_per_atom": 9.0, "centre_eV": -1.37, "lower_mark_eV": -3.6, "upper_mark_eV": -0.4}, "Pd 4d": {"electrons_per_atom": 9.5, "centre_eV": -2.79, "lower_mark_eV": -4.9, "upper_mark_eV": -0.9}, "Cu 3d": {"electrons_per_atom": 9.8, "centre_eV": -2.72, "lower_mark_eV": -4.3, "upper_mark_eV": -1.3}}, "states_at_the_fermi_level_per_eV_per_atom": 0.35, "mean_states_per_eV_per_atom_in_ranges_from_the_fermi_level": {"−1.5 to 0 eV": 1.58, "−0.3 to 0 eV": 0.45, "0 to 0.3 eV": 0.32, "0 to 1.5 eV": 0.31}, "shares_at_the_fermi_level_percent": {"Ni 3d": 34, "Cu 3d": 20, "Pd 4d": 11, "the rest": 35}, "states_at_the_fermi_level_per_eV_per_atom_of_its_element": {"Ni 3d": 0.72, "Pd 4d": 0.22, "Cu 3d": 0.11}}, "ground_state": {"method": "r²SCAN", "program": "our DFT code", "energy_above_hull_meV_per_atom": 60, "magnetic_order": "none"}, "notes_on_the_results": {"notes": ["Within 1.5 eV of the Fermi level the density of states, per eV and atom and averaged over about 0.1 eV, is highest (2.60) at −1.05 eV. Within 1.5 eV of the Fermi level it is lowest (0.28) at the upper end of that range."]}, "run_times": {"this_property": ["Our DFT code, r²SCAN single point with density of states (6 atoms, 576 k-points, 4,232-point k-mesh for the density of states): 35 s on 4 vCPUs (AMD EPYC)."]}}